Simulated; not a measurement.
{"formula": "Ba2CaPt", "space_group": "Pnna", "property": "relaxed structure and formation energy", "method": {"name": "r²SCAN", "program": "our DFT code", "known_error": "On alloys and other crystals with few anions or none in our tests, it missed measured formation enthalpies by 0.05 eV per atom and volumes by 1.5% on average. Its competing phases and elements may have used any of our builds. Put on one zero, their energies agreed within 0.13 meV per atom in nine of ten, but about one magnetic run in fifty ended in another state."}, "notes": ["A learned potential took the relaxation's first steps, and DFT finished it. No distortion of lower symmetry was looked for, except any that an order of spins or orbitals brings, so the crystal may be unstable against one.", "The values with spin–orbit coupling rest on a further run, with no atom moved. All the others leave it out. In our tests on six compounds, our DFT code and VASP differed by 0.01 eV per atom on average in the coupling's effect on the formation energy.", "The hull is built from a list of measured and predicted phases of these elements, in the same method. Most of those were relaxed by a learned potential and then loosely by DFT, which in a few left the potential's cell as it was.", "In our tests the cohesive energies of 22 transition metals missed by 0.4 eV per atom on average, and a compound carries its elements' errors in proportion.", "The states at the Fermi level are averaged over about 0.1 eV.", "The formation energy is relative to bcc Ba, fcc Ca and fcc Pt.", "Our list of phases has no other structure of this formula, so none was compared."], "values": {"formation_energy_eV_per_atom": -0.585, "energy_above_hull_meV_per_atom": 21, "cohesive_energy_eV_per_atom": 3.54, "band_gap_eV": 0.0, "states_at_fermi_level_per_eV_per_atom": 0.43, "unenhanced_sommerfeld_coefficient_mJ_per_K2_per_mol_of_atoms": 1.0, "density_g_per_cm3": 4.68, "volume_Å3_per_atom": 45.26, "magnetic_order": "none", "formation_energy_with_spin_orbit_eV_per_atom": -0.552, "band_gap_with_spin_orbit_eV": 0.0, "states_at_fermi_level_with_spin_orbit_per_eV_per_atom": 0.46, "dimensions_of_bonding": 3, "is_polar": false, "nearest_neighbours_Å": {"Ca–Pt": 2.87, "Ba–Pt": 3.08}, "neighbours": {"Ba": "2 Pt at 3.08 and 3.14 Å (97° apart)", "Ca": "2 Pt at 2.87 Å (137° apart)", "Pt": "2 Ca at 2.87 Å and 4 Ba (2 at 3.08 and 2 at 3.14 Å)"}, "lowest_mixture_of_other_formulas": [{"formula": "Ba3Pt", "space_group": "R-3", "share_of_atoms": 0.4, "formation_energy_eV_per_atom": -0.579, "structure_is_from": "our own calculations"}, {"formula": "Ca5Pt2", "space_group": "C2/c", "share_of_atoms": 0.35, "formation_energy_eV_per_atom": -0.738, "structure_is_from": "the Materials Project"}, {"formula": "Ba4Pt", "space_group": "P2/m", "share_of_atoms": 0.25, "formation_energy_eV_per_atom": -0.463, "structure_is_from": "OQMD"}], "energy_above_that_mixture_meV_per_atom": 21}, "structure": {"cell": {"a": 7.826, "b": 7.198, "c": 12.855}, "sites": [["Ba", "8e", 0.0792, 0.2321, 0.0817], ["Ca", "4d", 0.6156, 0.25, 0.25], ["Pt", "4c", 0.25, 0, 0.903]], "relaxed_in": "r²SCAN", "before_relaxation": {"source": "a calculated one from the Alexandria database", "space_group": "Pnna", "cell": {"a": 7.841, "b": 7.179, "c": 12.889}, "sites": [["Ba", "8e", 0.0813, 0.2361, 0.0821], ["Ca", "4d", 0.6115, 0.25, 0.25], ["Pt", "4c", 0.25, 0, 0.9017]]}}, "notes_on_the_results": {"notes": ["The relaxed crystal is itself among the listed phases, one from Alexandria.", "No moments survive from a start with parallel spins."]}, "run_times": {"relaxation_and_ground_state": ["The learned potential PET-MAD, first guess at the structure, which DFT may not use (16 atoms): 9 s on 4 vCPUs (AMD EPYC).", "Our DFT code, r²SCAN single point, 2 runs (16 atoms): 18 s (48 k-points, light settings) and 64 s (18 k-points, spin-polarised) on 4 vCPUs (AMD EPYC).", "Our DFT code, r²SCAN single point (16 atoms, 48 k-points, spin-polarised, light settings): 12 s on 16 vCPUs (AMD EPYC).", "Our DFT code, r²SCAN relaxation, 2 runs (16 atoms): 18 s (120 k-points, 2 steps) and 27 s (72 k-points, 5 steps) on 16 vCPUs (AMD EPYC).", "Our DFT code, r²SCAN single point with band energies (16 atoms, 72 k-points, bands at 87 k-points): 36 s on 16 vCPUs (AMD EPYC).", "Our DFT code, r²SCAN single point with density of states (16 atoms, 32 k-points, 256-point k-mesh for the density of states): 14 s on 16 vCPUs (AMD EPYC).", "Our DFT code, r²SCAN+SOC single point with density of states (16 atoms, 32 k-points, 256-point k-mesh for the density of states): 2.0 min on 16 vCPUs (AMD EPYC).", "Together these used 67 vCPU-minutes."]}}